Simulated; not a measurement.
{"formula": "ThSiO4", "space_group": "I4_1/amd", "property": "effective masses", "method": {"name": "r²SCAN without spin–orbit coupling or phonons, as the bare bands' conductivity masses, averaged over each edge's carriers at 300 K", "program": "The DFT code and BoltzTraP2 26.3.1"}, "notes": ["A carrier's mass is the harmonic mean over directions.", "The distance to the next band is the least at one k-point, among the states within 0.1 eV of the edge.", "In reality an actinide's 5f bands are much changed by spin–orbit coupling and by correlation, which are left out, so the figures for any edge that is made of them are only a rough guide.", "Coordinates of k are in the reciprocal axes of the conventional cell.", "The remaining notes are on the crystal's structure and ground state.", "The gap in r²SCAN is typically 20 to 30% too narrow, by our tests."], "caution": "Some of these results are doubtful; see the notes after them.", "structure": {"origin_choice": 2, "cell": {"a": 7.151, "c": 6.328}, "sites": [["Th", "4a", 0, 0.75, 0.125], ["Si", "4b", 0, 0.25, 0.375], ["O", "16h", 0, 0.0738, 0.2098]], "relaxed_in": "r²SCAN", "starting_structure": "a measured one from the Crystallography Open Database"}, "values": {"electron_mass_mₑ": 3.5, "electron_masses_by_direction_mₑ": {"in the ab plane": 4.4, "along c": 2.4}, "electron_density_of_states_mass_mₑ": 4.6, "effective_density_of_conduction_states_at_300_K_per_cm3": 2.5e+20, "conduction_bottom_at": "Γ", "distance_to_the_next_conduction_band_eV": 0.1, "hole_mass_mₑ": 1.5, "hole_masses_by_direction_mₑ": {"in the ab plane": 1.1, "along c": 3.7}, "hole_density_of_states_mass_mₑ": 6.6, "effective_density_of_valence_states_at_300_K_per_cm3": 4.3e+20, "valence_top_at": "zone-boundary point k = (0.5, 0, 0.5)", "distance_to_the_next_valence_band_eV": 0.0}, "ground_state": {"method": "r²SCAN", "program": "dft", "energy_above_hull_meV_per_atom": 0, "magnetic_order": "none"}, "notes_on_the_results": {"on_the_method": {"known_error": "We have no test on bands as narrow as its electrons', whose masses depend strongly on the functional, and whose real carriers often hop as small polarons."}}, "run_times": {"this_property": ["r²SCAN single point with band energies, 2 runs (12 atoms, 4×4×4 k-mesh): 5 s (bands at 40 k-points) and 9 s (bands at 92 k-points) on 4 vCPUs (AMD EPYC).", "r²SCAN single point with band energies, 4 runs (12 atoms, 4×4×4 k-mesh): from 6 s (bands at 252 k-points) to 12 s (bands at 320 k-points) on 16 vCPUs (AMD EPYC), summing to 38 s.", "BoltzTraP2, band interpolation and Boltzmann transport (12 atoms, 8 bands, 581 irreducible k-points): 18 s on 4 vCPUs (AMD EPYC).", "Together these used 12 vCPU-minutes."]}}